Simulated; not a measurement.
{"material": "Fm-3m TiC(100) on P4/nmm ZrSiSe(001)", "family": "joints between two conductors", "design": {"substrate": "ZrSiSe", "film": "TiC", "fit": 1}, "method": "One abrupt interface between two stoichiometric slabs in vacuum, at 0 K, with the film strained to the substrate. Indices are on the axes of each space group's standard setting. Each crystal was relaxed beforehand in r²SCAN+rVV10 in VASP. The learned potential PET-MAD ranked its faces and endings, and with D3 chose the arrangement, and but for magnetic metals and some other magnets set the film's thinning and inner displacements and each slab's far face, which DFT holds as they are. r²SCAN+rVV10 in our DFT code (PAW, 480 eV, dipole correction) relaxed up to 6 Å on each side of the interface, and the same atoms of each slab alone, for up to three pairs of endings. The values are those of the pair with the highest work of separation less the cost of its two cuts, which is the potential's less what the bare slabs gain in DFT.", "check_against_measurements": {"summary": "The works were compared with published values for 30 pairs. The 6 pairs of solid elements, whose values rest on estimated surface energies, were 0.27 J/m² off (root mean square), but the 24 of a metal on a carbide, nitride or boride, mostly measured as liquid drops and then raised by 28% (the median by which the solid metals' calculated surface energies exceed their liquids' measured surface tensions), were 1.3 J/m² too high on average, and their differences hardly beat predicting none (1.15 against 1.26 J/m²). The work functions of 41 faces, nearly all of elements, were 0.31 eV off, and 0.11 eV too low on average. Works between other compounds, and the distance, are unchecked. About a fifth of the library was added after this comparison: most of its magnets, ordered alloys and semimetals, every crystal of over 24 atoms, and those with Pr, Nd or a noble gas.", "properties": {"work of separation": {"bar": "missed, with an error in a change of 1.18 J/m², against a bar of 0.45 and 1.44 for predicting no change", "least_change_taken_as_resolved": "1.45 J/m²"}, "contact potential": {"bar": "missed, with an error in a change of 0.41 eV, against a bar of 0.30 and 0.82 for predicting no change", "least_change_taken_as_resolved": "0.45 eV"}}}, "warnings": ["Nothing tests how far the two crystals would react in time, or whether this interface could be grown. Other faces, endings or oxygen contents can give very different values."], "caution": "Some of these results are doubtful; see the notes after them.", "substrate": {"formula": "ZrSiSe", "space_group": "P4/nmm", "lattice_lengths_A": [3.61, 3.61, 8.538], "face": "(001)", "cells_in_the_ending": 1, "outer_planes_before_relaxing": "Se, Zr at 1.0 Å", "on_the_relaxed_bare_face": "each element's outermost atom lies at a depth of 0.0 Å for Se, 1.1 Å for Zr and 3.3 Å for Si", "bare_work_function_eV": 4.91}, "film": {"formula": "TiC", "space_group": "Fm-3m", "lattice_lengths_A": [4.326, 4.326, 4.326], "face": "(100)", "cells_in_the_ending": 1, "outer_planes_before_relaxing": "TiC, TiC at 2.2 Å", "on_the_relaxed_bare_face": "each element's outermost atom lies at a depth of 0.0 Å for C and 0.1 Å for Ti", "note": "The lattice lengths are the unstrained crystal's, and the bare levels the strained film's.", "bare_work_function_eV": 4.63}, "fit": "13 cells of TiC(100) on 9 of ZrSiSe(001), with [05-1] along [100], in 117.3 Å² and 264 atoms; the film is strained by −1.8% and −1.8% in the plane and +1.1% along its normal", "values": {"work_of_separation_J_per_m2": 0.47, "shortest_distance_across_A": 3.0, "contact_potential_eV": -0.29}, "standard_errors": {}, "definitions": {"work_of_separation_J_per_m2": "The energy to part the interface into two relaxed slabs, with the film still strained.", "shortest_distance_across_A": "The shortest distance between an atom of the substrate and one of the film.", "contact_potential_eV": "The film's work function less the substrate's, on the bare faces that join."}, "search": ["the learned potential PET-MAD, with D3's dispersion, relaxed 32 placings, and has a work of separation of 0.61 J/m² for this one", "ZrSiSe ends, before relaxing and in one cell of its face, in Se, Zr at 1.0 Å", "TiC ends, before relaxing and in one cell of its face, in TiC, TiC at 2.2 Å"], "other_endings": [], "bonding": "shortest distance across 3.00 Å (Ti–Se, the film's atom first); contacts within 1.17 times their covalent radii and 0.7 Å of both atoms' shortest: Ti–Se 5.1 per nm² at 3.00–3.22 Å", "structure": {"cell_A": [[10.829, 0.0, 0.0], [0.0, 10.829, 0.0], [0.0, 0.0, 43.2]], "symbols": "Se Zr Si Si Zr Se Se Zr Si Si Zr Se Se Zr Si Si Zr Se Se Zr Si Si Zr Se Se Zr Si Si Zr Se Se Zr Si Si Zr Se Se Zr Si Si Zr Se Se Zr Si Si Zr Se Se Zr Si Si Zr Se Se Zr Si Si Zr Se Se Zr Si Si Zr Se Se Zr Si Si Zr Se Se Zr Si Si Zr Se Se Zr Si Si Zr Se Se Zr Si Si Zr Se Se Zr Si Si Zr Se Se Zr Si Si Zr Se Se Zr Si Si Zr Se Ti C Ti C Ti C Ti C Ti C Ti C Ti C Ti C Ti C Ti C Ti C Ti C Ti C Ti C Ti C Ti C Ti C Ti C Ti C Ti C Ti C Ti C Ti C Ti C Ti C Ti C Ti C Ti C Ti C Ti C Ti C Ti C Ti C Ti C Ti C Ti C Ti C Ti C Ti C Ti C Ti C Ti C Ti C Ti C Ti C Ti C Ti C Ti C Ti C Ti C Ti C Ti C Ti C Ti C Ti C Ti C Ti C Ti C Ti C Ti C Ti C Ti C Ti C Ti C Ti C Ti C Ti C Ti C Ti C Ti C Ti C Ti C Ti C Ti C Ti C Ti C Ti C Ti C", "substrate_atoms": 108, "positions_from_the_learned_potential_A": [[1.8, 0.0, 7.17], [10.83, 1.81, 8.3], [10.83, 0.0, 10.45], [1.8, 1.8, 10.45], [1.8, 0.0, 12.6], [0.0, 1.8, 13.63], [1.8, 0.0, 15.8], [0.0, 1.8, 16.83], [10.83, 0.0, 18.98], [1.8, 1.8, 18.97], [1.81, 10.83, 21.11], [10.79, 1.88, 22.23], [1.8, 3.61, 7.17], [10.83, 5.42, 8.3], [10.83, 3.61, 10.45], [1.8, 5.41, 10.45], [1.8, 3.61, 12.6], [0.0, 5.41, 13.63], [1.8, 3.61, 15.8], [0.0, 5.41, 16.83], [10.82, 3.62, 18.97], [1.8, 5.41, 18.96], [1.79, 3.61, 21.08], [0.02, 5.47, 22.15], [1.8, 7.22, 7.17], [10.83, 9.03, 8.3], [10.83, 7.22, 10.45], [1.8, 9.02, 10.45], [1.8, 7.22, 12.6], [0.0, 9.02, 13.63], [1.8, 7.22, 15.8], [0.0, 9.02, 16.83], [0.0, 7.23, 18.97], [1.81, 9.03, 18.97], [1.82, 7.22, 21.08], [0.06, 9.07, 22.23], [5.41, 0.0, 7.17], [3.61, 1.81, 8.3], [3.61, 0.0, 10.45], [5.41, 1.8, 10.45], [5.41, 0.0, 12.6], [3.61, 1.8, 13.63], [5.41, 0.0, 15.8], [3.61, 1.8, 16.83], [3.61, 10.82, 18.98], [5.41, 1.79, 18.98], [5.41, 10.81, 21.12], [3.55, 1.76, 22.23], [5.41, 3.61, 7.17], [3.61, 5.42, 8.3], [3.61, 3.61, 10.45], [5.41, 5.41, 10.45], [5.41, 3.61, 12.6], [3.61, 5.41, 13.63], [5.41, 3.61, 15.8], [3.61, 5.41, 16.83], [3.6, 3.6, 18.97], [5.42, 5.41, 18.97], [5.4, 3.59, 21.1], [3.6, 5.36, 22.15], [5.41, 7.22, 7.17], [3.61, 9.03, 8.3], [3.61, 7.22, 10.45], [5.41, 9.02, 10.45], [5.41, 7.22, 12.6], [3.61, 9.02, 13.63], [5.41, 7.22, 15.8], [3.61, 9.02, 16.83], [3.62, 7.21, 18.97], [5.42, 9.02, 18.98], [5.43, 7.2, 21.1], [3.65, 8.94, 22.23], [9.02, 0.0, 7.17], [7.22, 1.81, 8.3], [7.22, 0.0, 10.45], [9.02, 1.8, 10.45], [9.02, 0.0, 12.6], [7.22, 1.8, 13.63], [9.02, 0.0, 15.8], [7.22, 1.8, 16.83], [7.22, 10.83, 18.99], [9.02, 1.81, 18.98], [9.03, 0.02, 21.12], [7.17, 1.81, 22.27], [9.02, 3.61, 7.17], [7.22, 5.42, 8.3], [7.22, 3.61, 10.45], [9.02, 5.41, 10.45], [9.02, 3.61, 12.6], [7.22, 5.41, 13.63], [9.02, 3.61, 15.8], [7.22, 5.41, 16.83], [7.21, 3.61, 18.97], [9.02, 5.42, 18.97], [9.01, 3.63, 21.1], [7.22, 5.41, 22.22], [9.02, 7.22, 7.17], [7.22, 9.03, 8.3], [7.22, 7.22, 10.45], [9.02, 9.02, 10.45], [9.02, 7.22, 12.6], [7.22, 9.02, 13.63], [9.02, 7.22, 15.8], [7.22, 9.02, 16.83], [7.22, 7.22, 18.97], [9.03, 9.03, 18.98], [9.04, 7.23, 21.1], [7.27, 9.01, 22.27], [8.88, 2.5, 35.92], [9.3, 0.41, 36.03], [9.3, 0.41, 33.81], [8.88, 2.49, 33.83], [8.88, 2.5, 31.65], [9.3, 0.41, 31.66], [9.3, 0.42, 29.48], [8.88, 2.5, 29.47], [8.88, 2.5, 27.31], [9.3, 0.41, 27.3], [9.29, 0.41, 25.23], [8.88, 2.5, 25.13], [2.22, 3.33, 35.92], [2.63, 1.25, 36.03], [2.63, 1.25, 33.81], [2.22, 3.33, 33.83], [2.22, 3.33, 31.65], [2.63, 1.24, 31.66], [2.63, 1.25, 29.47], [2.21, 3.33, 29.47], [2.21, 3.33, 27.3], [2.64, 1.25, 27.28], [2.65, 1.25, 25.16], [2.21, 3.34, 25.08], [10.55, 4.99, 35.92], [0.13, 2.91, 36.03], [0.13, 2.91, 33.81], [10.54, 4.99, 33.83], [10.55, 4.99, 31.65], [0.13, 2.91, 31.66], [0.14, 2.91, 29.47], [10.55, 4.99, 29.47], [10.55, 4.99, 27.3], [0.14, 2.9, 27.28], [0.13, 2.9, 25.15], [10.53, 4.97, 25.17], [6.38, 4.16, 35.92], [6.8, 2.08, 36.03], [6.8, 2.08, 33.81], [6.38, 4.16, 33.83], [6.38, 4.16, 31.65], [6.8, 2.08, 31.66], [6.8, 2.08, 29.47], [6.38, 4.16, 29.47], [6.38, 4.15, 27.31], [6.8, 2.08, 27.29], [6.8, 2.08, 25.14], [6.37, 4.15, 25.13], [3.88, 5.83, 35.92], [4.3, 3.75, 36.03], [4.3, 3.74, 33.81], [3.88, 5.83, 33.83], [3.88, 5.83, 31.65], [4.3, 3.74, 31.66], [4.3, 3.75, 29.48], [3.88, 5.83, 29.47], [3.88, 5.84, 27.3], [4.29, 3.75, 27.29], [4.3, 3.76, 25.2], [3.89, 5.85, 25.17], [1.38, 7.49, 35.92], [1.8, 5.41, 36.03], [1.8, 5.41, 33.81], [1.38, 7.49, 33.83], [1.38, 7.49, 31.65], [1.8, 5.41, 31.66], [1.8, 5.41, 29.47], [1.38, 7.49, 29.47], [1.39, 7.5, 27.3], [1.8, 5.41, 27.28], [1.8, 5.41, 25.17], [1.39, 7.49, 25.08], [9.71, 9.16, 35.92], [10.13, 7.08, 36.03], [10.13, 7.08, 33.81], [9.71, 9.16, 33.83], [9.71, 9.16, 31.65], [10.13, 7.08, 31.66], [10.13, 7.08, 29.48], [9.71, 9.16, 29.47], [9.71, 9.16, 27.31], [10.13, 7.07, 27.29], [10.13, 7.07, 25.2], [9.69, 9.16, 25.16], [8.05, 6.66, 35.92], [8.46, 4.58, 36.03], [8.46, 4.58, 33.81], [8.05, 6.66, 33.83], [8.05, 6.66, 31.65], [8.46, 4.58, 31.66], [8.46, 4.58, 29.48], [8.05, 6.66, 29.47], [8.05, 6.67, 27.31], [8.46, 4.58, 27.29], [8.46, 4.58, 25.2], [8.06, 6.68, 25.13], [5.55, 8.33, 35.92], [5.96, 6.24, 36.03], [5.96, 6.24, 33.81], [5.55, 8.33, 33.83], [5.55, 8.33, 31.65], [5.96, 6.24, 31.66], [5.96, 6.25, 29.48], [5.55, 8.33, 29.47], [5.55, 8.33, 27.31], [5.97, 6.24, 27.29], [5.97, 6.25, 25.2], [5.55, 8.32, 25.12], [3.05, 9.99, 35.92], [3.47, 7.91, 36.03], [3.47, 7.91, 33.81], [3.05, 9.99, 33.83], [3.05, 9.99, 31.65], [3.47, 7.91, 31.66], [3.46, 7.91, 29.47], [3.05, 9.99, 29.47], [3.04, 10.0, 27.3], [3.46, 7.92, 27.28], [3.47, 7.93, 25.15], [3.04, 10.02, 25.14], [0.55, 0.83, 35.92], [0.97, 9.58, 36.03], [0.97, 9.58, 33.81], [0.55, 0.83, 33.83], [0.55, 0.83, 31.65], [0.97, 9.57, 31.66], [0.97, 9.58, 29.47], [0.55, 0.83, 29.47], [0.56, 0.83, 27.3], [0.96, 9.57, 27.28], [0.95, 9.58, 25.15], [0.56, 0.81, 25.14], [7.21, 10.82, 35.92], [7.63, 8.74, 36.03], [7.63, 8.74, 33.81], [7.21, 10.82, 33.83], [7.21, 10.83, 31.65], [7.63, 8.74, 31.66], [7.63, 8.74, 29.47], [7.21, 10.82, 29.48], [7.21, 10.83, 27.31], [7.62, 8.74, 27.29], [7.63, 8.75, 25.14], [7.21, 10.83, 25.15], [4.72, 1.66, 35.92], [5.13, 10.41, 36.03], [5.13, 10.41, 33.81], [4.71, 1.66, 33.83], [4.72, 1.66, 31.65], [5.13, 10.41, 31.66], [5.13, 10.41, 29.48], [4.71, 1.66, 29.47], [4.72, 1.67, 27.31], [5.13, 10.41, 27.3], [5.14, 10.41, 25.23], [4.74, 1.66, 25.16]], "relaxed_positions_A": [[1.8, 0.0, 7.17], [10.83, 1.81, 8.3], [10.83, 0.0, 10.45], [1.8, 1.8, 10.45], [1.8, 0.0, 12.6], [0.0, 1.8, 13.63], [1.8, 0.0, 15.8], [0.0, 1.8, 16.83], [10.83, 0.0, 18.98], [1.8, 1.8, 18.97], [1.8, 10.83, 21.11], [10.8, 1.85, 22.22], [1.8, 3.61, 7.17], [10.83, 5.42, 8.3], [10.83, 3.61, 10.45], [1.8, 5.41, 10.45], [1.8, 3.61, 12.6], [0.0, 5.41, 13.63], [1.8, 3.61, 15.8], [0.0, 5.41, 16.83], [10.82, 3.61, 18.97], [1.8, 5.41, 18.97], [1.79, 3.61, 21.1], [0.0, 5.45, 22.16], [1.8, 7.22, 7.17], [10.83, 9.03, 8.3], [10.83, 7.22, 10.45], [1.8, 9.02, 10.45], [1.8, 7.22, 12.6], [0.0, 9.02, 13.63], [1.8, 7.22, 15.8], [0.0, 9.02, 16.83], [0.0, 7.22, 18.97], [1.81, 9.02, 18.97], [1.82, 7.22, 21.1], [0.04, 9.06, 22.22], [5.41, 0.0, 7.17], [3.61, 1.81, 8.3], [3.61, 0.0, 10.45], [5.41, 1.8, 10.45], [5.41, 0.0, 12.6], [3.61, 1.8, 13.63], [5.41, 0.0, 15.8], [3.61, 1.8, 16.83], [3.61, 10.82, 18.98], [5.41, 1.8, 18.98], [5.41, 10.82, 21.12], [3.57, 1.77, 22.22], [5.41, 3.61, 7.17], [3.61, 5.42, 8.3], [3.61, 3.61, 10.45], [5.41, 5.41, 10.45], [5.41, 3.61, 12.6], [3.61, 5.41, 13.63], [5.41, 3.61, 15.8], [3.61, 5.41, 16.83], [3.61, 3.6, 18.97], [5.42, 5.41, 18.98], [5.4, 3.59, 21.11], [3.61, 5.38, 22.16], [5.41, 7.22, 7.17], [3.61, 9.03, 8.3], [3.61, 7.22, 10.45], [5.41, 9.02, 10.45], [5.41, 7.22, 12.6], [3.61, 9.02, 13.63], [5.41, 7.22, 15.8], [3.61, 9.02, 16.83], [3.62, 7.22, 18.97], [5.42, 9.02, 18.98], [5.43, 7.21, 21.11], [3.64, 8.98, 22.22], [9.02, 0.0, 7.17], [7.22, 1.81, 8.3], [7.22, 0.0, 10.45], [9.02, 1.8, 10.45], [9.02, 0.0, 12.6], [7.22, 1.8, 13.63], [9.02, 0.0, 15.8], [7.22, 1.8, 16.83], [7.22, 10.83, 18.98], [9.02, 1.81, 18.98], [9.02, 0.01, 21.12], [7.18, 1.81, 22.26], [9.02, 3.61, 7.17], [7.22, 5.42, 8.3], [7.22, 3.61, 10.45], [9.02, 5.41, 10.45], [9.02, 3.61, 12.6], [7.22, 5.41, 13.63], [9.02, 3.61, 15.8], [7.22, 5.41, 16.83], [7.21, 3.61, 18.98], [9.02, 5.42, 18.98], [9.01, 3.62, 21.11], [7.22, 5.41, 22.22], [9.02, 7.22, 7.17], [7.22, 9.03, 8.3], [7.22, 7.22, 10.45], [9.02, 9.02, 10.45], [9.02, 7.22, 12.6], [7.22, 9.02, 13.63], [9.02, 7.22, 15.8], [7.22, 9.02, 16.83], [7.22, 7.22, 18.98], [9.03, 9.03, 18.98], [9.03, 7.23, 21.11], [7.25, 9.02, 22.26], [8.88, 2.5, 36.0], [9.3, 0.41, 36.11], [9.3, 0.41, 33.89], [8.88, 2.5, 33.91], [8.88, 2.5, 31.73], [9.3, 0.41, 31.74], [9.3, 0.41, 29.57], [8.88, 2.5, 29.55], [8.88, 2.5, 27.41], [9.29, 0.41, 27.37], [9.3, 0.41, 25.31], [8.88, 2.5, 25.17], [2.22, 3.33, 36.0], [2.63, 1.25, 36.11], [2.63, 1.25, 33.89], [2.21, 3.33, 33.91], [2.22, 3.33, 31.73], [2.63, 1.25, 31.74], [2.63, 1.25, 29.56], [2.22, 3.33, 29.55], [2.21, 3.33, 27.4], [2.63, 1.25, 27.36], [2.64, 1.25, 25.25], [2.21, 3.34, 25.15], [10.55, 5.0, 36.0], [0.13, 2.91, 36.11], [0.13, 2.91, 33.89], [10.54, 4.99, 33.91], [10.55, 5.0, 31.73], [0.13, 2.91, 31.74], [0.13, 2.91, 29.56], [10.55, 5.0, 29.55], [10.55, 4.99, 27.41], [0.14, 2.91, 27.36], [0.13, 2.9, 25.25], [10.54, 4.99, 25.2], [6.38, 4.16, 36.0], [6.8, 2.08, 36.11], [6.8, 2.08, 33.89], [6.38, 4.16, 33.91], [6.38, 4.16, 31.73], [6.8, 2.08, 31.74], [6.8, 2.08, 29.56], [6.38, 4.16, 29.55], [6.38, 4.16, 27.41], [6.8, 2.08, 27.37], [6.8, 2.07, 25.23], [6.37, 4.16, 25.17], [3.88, 5.83, 36.0], [4.3, 3.75, 36.11], [4.3, 3.75, 33.89], [3.88, 5.83, 33.91], [3.88, 5.83, 31.73], [4.3, 3.74, 31.74], [4.3, 3.75, 29.57], [3.88, 5.83, 29.55], [3.88, 5.83, 27.41], [4.3, 3.74, 27.37], [4.3, 3.75, 25.29], [3.89, 5.84, 25.2], [1.38, 7.49, 36.0], [1.8, 5.41, 36.11], [1.8, 5.41, 33.89], [1.38, 7.49, 33.91], [1.38, 7.49, 31.73], [1.8, 5.41, 31.74], [1.8, 5.41, 29.56], [1.38, 7.49, 29.55], [1.39, 7.5, 27.4], [1.8, 5.41, 27.36], [1.8, 5.41, 25.27], [1.39, 7.49, 25.15], [9.71, 9.16, 36.0], [10.13, 7.08, 36.11], [10.13, 7.08, 33.89], [9.71, 9.16, 33.91], [9.71, 9.16, 31.73], [10.13, 7.08, 31.74], [10.13, 7.08, 29.57], [9.71, 9.16, 29.55], [9.71, 9.16, 27.41], [10.13, 7.08, 27.37], [10.13, 7.07, 25.29], [9.7, 9.16, 25.19], [8.05, 6.66, 36.0], [8.46, 4.58, 36.11], [8.46, 4.58, 33.89], [8.05, 6.66, 33.91], [8.05, 6.66, 31.73], [8.46, 4.58, 31.74], [8.46, 4.58, 29.57], [8.05, 6.66, 29.55], [8.04, 6.67, 27.41], [8.46, 4.58, 27.37], [8.46, 4.58, 25.28], [8.06, 6.67, 25.17], [5.55, 8.33, 36.0], [5.96, 6.25, 36.11], [5.96, 6.24, 33.89], [5.55, 8.33, 33.91], [5.55, 8.33, 31.73], [5.96, 6.24, 31.74], [5.96, 6.24, 29.57], [5.55, 8.33, 29.55], [5.55, 8.33, 27.41], [5.97, 6.25, 27.37], [5.97, 6.24, 25.28], [5.54, 8.32, 25.17], [3.05, 9.99, 36.0], [3.47, 7.91, 36.11], [3.46, 7.91, 33.89], [3.05, 9.99, 33.91], [3.05, 9.99, 31.73], [3.46, 7.91, 31.74], [3.47, 7.91, 29.56], [3.05, 9.99, 29.55], [3.04, 9.99, 27.41], [3.46, 7.91, 27.36], [3.47, 7.92, 25.25], [3.04, 10.01, 25.18], [0.55, 0.83, 36.0], [0.97, 9.58, 36.11], [0.97, 9.58, 33.89], [0.55, 0.83, 33.91], [0.55, 0.83, 31.73], [0.97, 9.58, 31.74], [0.96, 9.58, 29.56], [0.55, 0.83, 29.55], [0.56, 0.83, 27.41], [0.97, 9.57, 27.36], [0.95, 9.57, 25.25], [0.55, 0.82, 25.18], [7.21, 10.83, 36.0], [7.63, 8.74, 36.11], [7.63, 8.74, 33.89], [7.21, 10.83, 33.91], [7.21, 10.83, 31.73], [7.63, 8.74, 31.74], [7.63, 8.74, 29.56], [7.21, 10.83, 29.55], [7.21, 10.83, 27.41], [7.63, 8.74, 27.37], [7.63, 8.75, 25.23], [7.21, 10.83, 25.18], [4.71, 1.66, 36.0], [5.13, 10.41, 36.11], [5.13, 10.41, 33.89], [4.71, 1.66, 33.91], [4.71, 1.66, 31.73], [5.13, 10.41, 31.74], [5.13, 10.41, 29.57], [4.71, 1.66, 29.55], [4.72, 1.67, 27.41], [5.13, 10.41, 27.37], [5.13, 10.41, 25.3], [4.73, 1.66, 25.19]], "largest_force_eV_per_A": 0.038}, "notes_on_the_results": {"warnings": ["ZrSiSe has few states at its Fermi level, which its faces, strain or doping can therefore move, and it's calculated without spin–orbit coupling."]}, "run_times": ["structure search with the learned potential PET-MAD and D3 (264 atoms): 273 s on 16 vCPUs (Intel Xeon).", "r²SCAN+rVV10 relaxation of a slab in our DFT code, 3 runs (108 to 264 atoms): 81 to 753 s each on 16 vCPUs (AMD EPYC).", "r²SCAN+rVV10 single point of a slab in our DFT code (264 atoms): 367 s on 60 vCPUs (AMD EPYC).", "r²SCAN+rVV10 single point of a slab in our DFT code, 2 runs (108 to 156 atoms): 67 to 268 s each on 16 vCPUs (AMD EPYC, Intel Xeon)."]}